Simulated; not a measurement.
{"formula": "ZrNF", "space_group": "P2_1/c", "property": "band gap", "method": {"name": "HSE06, without phonons or spin–orbit coupling, but for the values that name the coupling", "program": "dft", "known_error": "In our tests on 150 semiconductors to which it gave 1 to 4 eV, HSE06 missed the measured gap by 0.3 eV on average, and was up to about 1 eV too narrow in ionic ones."}, "notes": ["HSE06's band edges were sought on its k-mesh, at points where the ground state's bands lie at or near their edges, and where its own levels pointed to a narrower gap. So a place that symmetry doesn't fix is usually taken from those bands, and is only rough.", "Coordinates of k are in the reciprocal axes of the conventional cell."], "values": {"band_gap_eV": 3.29, "gap_type": "indirect", "valence_top_at": "near k = (0, 0.43, 0)", "conduction_bottom_at": "Γ", "least_direct_gap_eV": 3.76, "least_direct_gap_at": "Γ", "band_gap_with_spin_orbit_eV": 3.29}, "structure": {"cell": {"a": 5.376, "b": 5.323, "c": 5.395, "beta": 99.98}, "sites": [["Zr", "4e", 0.1796, 0.0214, 0.2848], ["N", "4e", 0.0374, 0.7473, 0.5092], ["F", "4e", 0.4508, 0.1708, 0.6591]], "relaxed_in": "r²SCAN", "starting_structure": "a calculated one from the Materials Project"}, "ground_state": {"method": "r²SCAN", "program": "dft", "energy_above_hull_meV_per_atom": 0, "band_gap_eV": 2.57, "magnetic_order": "none"}, "notes_on_the_results": {"notes": ["Spin–orbit coupling doesn't change the gap in r²SCAN on this structure, and so is taken not to change HSE06's."]}, "run_times": {"this_property": ["HSE06 single point with band energies (12 atoms, 72 k-points, bands at 8 k-points): 21 s on 16 vCPUs (AMD EPYC).", "r²SCAN+SOC single point with band energies (12 atoms, 72 k-points, with a search for the band edges over many further k-points): 9 s on 16 vCPUs (AMD EPYC).", "Together these used 8.0 vCPU-minutes.", "Of these, the runs added for a study of the band edges with spin–orbit coupling (methods run: r²SCAN+SOC) used 2.4 vCPU-minutes.", "A calculation may also rest on runs that weren't added for it."]}}